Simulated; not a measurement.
{"material": "amorphous SiO₂/largely crystalline HfO₂ with an oxide layer of 50% Sc and 50% Ta, at 10.9×10¹⁴ cations/cm²", "family": "thinner and thicker dipole layers between amorphous silica and largely crystalline hafnia", "design": {"dopant": "Ta", "codopant": "Sc", "share": 50, "cations": 12}, "added_cations_1e14_per_cm2": {"Sc": 5.44, "Ta": 5.44}, "method": "Learned potentials made this structure. NEP89 quenched the two films, and PET-MAD relaxed them, and then, with every mass set to 25 u, melted the middle of the stack at 5000 K, held it at 3200 K for 4.5 ps, cooled it to 1400 K in 9 ps and then to 100 K, and relaxed it. r²SCAN at 500 eV (PAW, Γ point, dipole correction) then relaxed it for up to 12 steps, towards 0.12 eV/Å. Atoms tagged 0 stayed where the potentials put them, and those tagged 2 moved as one body. The undoped stacks' and crystalline oxides' values were calculated beforehand in the DFT code, with the same PAW files. A threshold shift is the vacuum step of a blank, which is the same stack with a layer of HfO₂, less this stack's. The blank's layer has as many cations as this one. What HSE06 adds to the blank is taken from a blank with eight. No cell was tested for whether bonds still join the silica to the hafnia.", "check_against_measurements": "At this dose the method failed its check. With La, Al and Y, mean shifts from the blank were 0.37 V off, where predicting no shift gives 0.29, though the three came out in the measured order. From the stack with no layer, which wasn't the check's zero, they were 0.20 V off. The measured values were interpolated or scaled from other doses, and the other elements and quantities are unchecked at this one. Measured with Sc alone, in other stacks: −0.05 V for a whole film of its oxide, with fixed charge taken out (Adachi et al., ECS Transactions 11(4), 157, 2007). Measured with Ta alone, in other stacks: about +0.1 V from a cap of unknown dose (Sato et al., VLSI Symposium 2008).", "limits": "There is no silicon channel, gate metal or fixed charge, and the layer was put at the interface by hand. The potentials have no explicit long-range electrostatics. PET-MAD's energies favour large dipoles more than r²SCAN's do, so it probably exaggerates differences between layers. The slab's free faces can set its gap. The melt's height is fixed by an assumed volume for each oxide, which the added thickness mostly repeats.", "note": "This is one small glass. Its step scatters from glass to glass by 0.6 to 1.2 V, depending on the layer, so only the mean of many is a prediction. A state's shares are as the DFT code divides it among the atoms, and another division would give other shares.", "zero_of_the_shifts": "The blank only adds HfO₂ to HfO₂, which should shift nothing, yet its vacuum step lies 0.41 ± 0.05 V from that of the stack with no layer, for an unknown cause. So the zero of these shifts is unsure by about that much, and those from the blank were mostly more negative than the measured ones. This layer's mean shift is negative from the blank and positive from the stack with no layer, so the calculation doesn't show which way it moves a threshold.", "threshold_shift_of_all_cells_V": {"mean": -0.111, "standard_error": 0.075, "cells": 128, "mean_from_the_stack_with_no_layer": 0.299}, "r2SCAN": {"vacuum_step_hafnia_less_silica_eV": -1.691, "slab_gap_eV": 3.944, "highest_filled_state_shares": {"O": 0.95, "Si": 0.04, "Hf": 0.0, "Ta": 0.0, "Sc": 0.01}, "lowest_empty_state_shares": {"O": 0.36, "Si": 0.0, "Hf": 0.08, "Ta": 0.51, "Sc": 0.05}, "threshold_shift_V": 0.545, "largest_force_left_eV_per_angstrom": 0.063, "dopants": {"Sc": {"effective_coordination_number": 4.66, "oxygen_bond_angstrom": 2.072, "share_of_its_oxygens_on_Si": 0.29, "share_of_its_oxygens_on_Hf": 0.54}, "Ta": {"effective_coordination_number": 5.28, "oxygen_bond_angstrom": 1.954, "share_of_its_oxygens_on_Si": 0.04, "share_of_its_oxygens_on_Hf": 0.69}}, "Si_O_Si_bridges": 45, "oxygens_on_one_Si": 6, "O_O_bonds": 0}, "structure_from_the_learned_potentials": {"cell_angstrom": [10.5, 10.5, 30.0], "elements": "O Si Si O O Si Si O O Si O O Si O O O O O Si O O O O O O O O O Si O O Si O O O Si Si O O O Si O O O Si O O Si O O Si Si Si O Si O O O O Si O O Si Si Si O Si Si O O O O O O Hf O Hf Hf O O O O Hf Hf O Hf O O O O O O Hf Hf O O Hf Hf O O Hf O O Hf Hf O O O O Hf Hf O O Hf O O Hf O O O O O Hf O O Hf O Hf O Hf O O O O Hf O O O Hf O O O O Hf O O Ta O O Ta Ta O O Sc O Sc Ta O O Sc Sc O O O O O O O Ta O O Sc Sc O Ta O O O O O", "tags": "011101000001011010001111010101010000000011110111101000111001010111011001112211222121221112221211221122122221111211211122121212111222221211221121111111111111111111111111111111111111", "positions_angstrom": [[0.079, 10.281, 7.377], [9.149, 1.926, 10.597], [7.21, 5.903, 10.593], [1.193, 3.515, 9.501], [1.404, 2.57, 7.173], [7.103, 3.477, 8.783], [5.028, 10.358, 6.741], [2.867, 2.865, 5.063], [10.083, 4.404, 7.396], [9.795, 4.608, 5.785], [2.537, 8.238, 8.145], [8.355, 2.733, 9.463], [1.362, 2.436, 5.552], [0.526, 7.238, 12.077], [4.66, 1.126, 10.692], [9.0, 10.304, 5.218], [7.26, 7.399, 10.024], [5.268, 10.115, 8.32], [1.043, 3.939, 7.973], [8.203, 4.44, 5.434], [8.529, 9.268, 8.92], [5.764, 5.74, 11.317], [7.144, 0.831, 14.118], [0.599, 8.818, 9.832], [4.459, 1.349, 6.438], [8.422, 3.043, 13.695], [0.972, 0.906, 5.161], [3.787, 9.377, 10.54], [0.024, 10.211, 5.739], [3.165, 6.327, 11.653], [4.045, 9.175, 6.208], [5.172, 2.637, 11.015], [6.815, 3.069, 7.217], [0.403, 8.743, 5.218], [2.076, 5.134, 7.578], [9.358, 0.05, 8.429], [3.682, 5.298, 7.8], [0.218, 3.483, 5.024], [10.279, 6.094, 5.335], [7.656, 1.917, 5.098], [4.261, 5.353, 10.934], [1.096, 9.815, 12.242], [8.308, 5.769, 11.768], [4.397, 10.345, 13.316], [0.621, 7.326, 5.958], [4.051, 5.457, 9.343], [4.07, 3.784, 11.338], [5.05, 10.149, 9.966], [6.52, 9.748, 10.681], [2.228, 7.192, 5.748], [0.227, 8.811, 11.409], [4.264, 2.882, 5.909], [7.805, 0.562, 5.963], [8.265, 0.832, 7.508], [7.464, 1.931, 12.966], [5.801, 3.006, 9.586], [7.326, 5.026, 9.219], [6.435, 10.212, 5.959], [4.238, 3.925, 7.166], [1.198, 3.167, 11.101], [4.31, 6.599, 7.046], [1.309, 6.409, 9.759], [3.308, 7.849, 6.756], [1.576, 6.154, 11.334], [1.166, 7.717, 8.801], [9.918, 0.797, 9.735], [7.058, 3.302, 5.646], [7.843, 8.843, 10.299], [2.577, 1.981, 18.539], [5.545, 3.432, 5.029], [0.199, 7.421, 7.543], [1.263, 4.661, 11.773], [4.212, 6.978, 21.352], [4.936, 2.761, 19.034], [4.093, 3.784, 23.45], [0.211, 3.786, 24.924], [5.362, 8.974, 17.526], [3.05, 7.016, 19.69], [5.508, 5.538, 22.967], [2.978, 5.533, 23.162], [2.653, 0.282, 24.972], [3.916, 4.956, 15.009], [6.756, 2.033, 24.55], [0.226, 5.644, 20.797], [8.23, 5.534, 23.162], [6.757, 9.032, 24.55], [8.597, 0.114, 16.907], [9.458, 7.266, 21.254], [0.123, 8.707, 15.574], [7.902, 7.282, 24.974], [5.462, 3.786, 24.922], [5.506, 2.036, 22.964], [5.802, 2.11, 20.875], [1.508, 9.031, 24.552], [4.592, 0.332, 17.711], [9.869, 6.019, 19.024], [1.507, 5.532, 24.552], [4.094, 7.284, 23.451], [9.633, 0.298, 21.336], [1.511, 7.428, 20.917], [1.507, 2.033, 24.55], [0.211, 0.286, 24.923], [0.439, 4.457, 16.72], [9.344, 3.783, 23.45], [9.343, 7.285, 23.45], [0.211, 7.288, 24.926], [0.256, 2.037, 22.966], [4.272, 3.844, 21.316], [1.578, 10.472, 20.432], [8.632, 8.962, 15.826], [8.234, 7.4, 19.294], [2.98, 9.032, 23.162], [3.922, 8.751, 19.064], [9.207, 5.561, 17.103], [7.903, 0.282, 24.973], [1.967, 5.208, 19.782], [5.989, 9.457, 13.879], [9.867, 3.794, 21.207], [2.652, 7.28, 24.974], [2.979, 2.035, 23.161], [6.999, 9.027, 18.666], [8.229, 9.034, 23.162], [3.268, 0.186, 19.383], [2.653, 3.782, 24.976], [4.526, 5.475, 19.355], [9.343, 0.284, 23.449], [1.993, 2.868, 20.753], [0.25, 9.051, 20.88], [7.643, 2.097, 18.208], [4.092, 0.284, 23.449], [5.461, 0.288, 24.923], [0.258, 5.538, 22.968], [8.229, 2.034, 23.16], [5.46, 7.287, 24.925], [8.404, 0.366, 19.015], [0.258, 9.037, 22.966], [5.909, 2.835, 16.438], [1.676, 10.249, 17.389], [6.758, 5.532, 24.552], [5.508, 9.036, 22.967], [4.285, 0.716, 20.985], [6.864, 6.886, 20.639], [7.903, 3.782, 24.974], [0.26, 1.976, 20.826], [5.176, 6.963, 16.892], [7.167, 0.842, 20.477], [1.704, 8.505, 16.605], [8.211, 1.224, 11.71], [3.518, 8.708, 15.996], [2.237, 4.388, 15.842], [5.635, 5.559, 20.94], [9.052, 8.786, 11.46], [10.014, 2.042, 15.723], [4.166, 2.192, 17.022], [2.177, 6.584, 15.711], [6.626, 3.788, 18.157], [4.147, 6.832, 15.366], [3.15, 4.238, 17.573], [10.15, 2.812, 11.448], [7.726, 1.887, 16.189], [2.941, 0.153, 11.92], [8.644, 7.509, 17.101], [1.663, 7.567, 18.174], [8.356, 3.9, 16.345], [10.183, 1.538, 18.929], [1.056, 4.024, 14.285], [8.018, 8.38, 13.965], [6.711, 3.998, 20.519], [9.798, 3.719, 14.851], [9.38, 5.718, 14.842], [6.165, 2.635, 12.298], [0.897, 1.579, 17.205], [9.077, 6.842, 13.173], [2.427, 2.453, 15.912], [3.184, 3.696, 19.553], [5.12, 7.598, 13.983], [6.398, 9.4, 15.825], [2.139, 1.98, 11.562], [9.514, 9.062, 19.302], [7.524, 5.58, 18.274]]}, "structure_after_r2SCAN": {"cell_angstrom": [10.5, 10.5, 30.0], "elements": "O Si Si O O Si Si O O Si O O Si O O O O O Si O O O O O O O O O Si O O Si O O O Si Si O O O Si O O O Si O O Si O O Si Si Si O Si O O O O Si O O Si Si Si O Si Si O O O O O O Hf O Hf Hf O O O O Hf Hf O Hf O O O O O O Hf Hf O O Hf Hf O O Hf O O Hf Hf O O O O Hf Hf O O Hf O O Hf O O O O O Hf O O Hf O Hf O Hf O O O O Hf O O O Hf O O O O Hf O O Ta O O Ta Ta O O Sc O Sc Ta O O Sc Sc O O O O O O O Ta O O Sc Sc O Ta O O O O O", "tags": "011101000001011010001111010101010000000011110111101000111001010111011001112211222121221112221211221122122221111211211122121212111222221211221121111111111111111111111111111111111111", "positions_angstrom": [[0.079, 10.281, 7.377], [9.056, 1.934, 10.555], [7.107, 5.919, 10.551], [1.095, 3.522, 9.508], [1.404, 2.57, 7.173], [7.039, 3.484, 8.775], [5.028, 10.358, 6.741], [2.867, 2.865, 5.063], [10.083, 4.404, 7.396], [9.795, 4.608, 5.785], [2.537, 8.238, 8.145], [8.334, 2.812, 9.433], [1.362, 2.436, 5.552], [0.446, 7.243, 12.039], [4.317, 1.08, 10.407], [9.0, 10.304, 5.218], [7.096, 7.436, 10.013], [5.268, 10.115, 8.32], [1.043, 3.939, 7.973], [8.203, 4.44, 5.434], [8.45, 9.33, 8.976], [5.697, 5.68, 11.34], [6.845, 0.518, 13.892], [0.526, 8.819, 9.814], [4.459, 1.349, 6.438], [7.857, 2.91, 13.471], [0.972, 0.906, 5.161], [3.699, 9.242, 10.533], [0.024, 10.211, 5.739], [3.079, 6.282, 11.649], [4.045, 9.175, 6.208], [4.908, 2.532, 10.845], [6.815, 3.069, 7.217], [0.403, 8.743, 5.218], [2.076, 5.134, 7.578], [9.358, 0.05, 8.429], [3.682, 5.298, 7.8], [0.218, 3.483, 5.024], [10.279, 6.094, 5.335], [7.656, 1.917, 5.098], [4.188, 5.339, 10.913], [0.903, 9.831, 12.214], [8.277, 5.78, 11.643], [4.01, 10.363, 13.202], [0.621, 7.326, 5.958], [4.051, 5.517, 9.327], [3.916, 3.761, 11.189], [4.894, 10.081, 9.919], [6.346, 9.738, 10.732], [2.228, 7.192, 5.748], [0.099, 8.781, 11.381], [4.264, 2.882, 5.909], [7.805, 0.562, 5.963], [8.265, 0.832, 7.508], [7.109, 1.655, 12.767], [5.76, 2.916, 9.55], [7.168, 5.052, 9.169], [6.435, 10.212, 5.959], [4.238, 3.925, 7.166], [1.047, 3.189, 11.11], [4.31, 6.599, 7.046], [1.281, 6.416, 9.736], [3.308, 7.849, 6.756], [1.489, 6.154, 11.312], [1.156, 7.729, 8.797], [9.91, 0.85, 9.706], [7.058, 3.302, 5.646], [7.705, 8.87, 10.316], [1.866, 1.753, 18.201], [5.545, 3.432, 5.029], [0.199, 7.421, 7.543], [1.135, 4.681, 11.761], [3.375, 6.782, 21.019], [4.197, 2.584, 18.704], [3.24, 3.607, 23.116], [-0.642, 3.609, 24.591], [4.632, 8.787, 17.208], [2.265, 6.8, 19.329], [4.656, 5.362, 22.634], [2.126, 5.356, 22.828], [1.8, 0.105, 24.639], [3.3, 4.751, 14.754], [5.904, 1.856, 24.217], [-0.549, 5.47, 20.475], [7.377, 5.357, 22.829], [5.905, 8.855, 24.217], [7.951, -0.064, 16.685], [8.648, 7.085, 20.939], [-0.598, 8.365, 15.077], [7.049, 7.105, 24.641], [4.609, 3.61, 24.589], [4.653, 1.859, 22.631], [5.006, 1.924, 20.556], [0.655, 8.854, 24.218], [3.854, 0.125, 17.396], [9.13, 5.871, 18.728], [0.655, 5.355, 24.219], [3.241, 7.107, 23.118], [8.802, 0.13, 20.958], [0.709, 7.251, 20.524], [0.654, 1.856, 24.217], [-0.641, 0.109, 24.59], [-0.214, 4.308, 16.426], [8.492, 3.606, 23.117], [8.491, 7.108, 23.117], [-0.642, 7.111, 24.593], [-0.596, 1.86, 22.633], [3.456, 3.662, 20.982], [0.803, 10.244, 20.084], [7.95, 8.825, 15.563], [7.444, 7.219, 18.999], [2.127, 8.856, 22.829], [3.158, 8.531, 18.721], [8.514, 5.417, 16.827], [7.05, 0.105, 24.639], [1.19, 4.994, 19.483], [5.486, 9.224, 13.577], [9.058, 3.625, 20.874], [1.799, 7.103, 24.641], [2.126, 1.858, 22.828], [6.232, 8.853, 18.379], [7.376, 8.857, 22.829], [2.495, -0.046, 19.06], [1.801, 3.606, 24.642], [3.754, 5.29, 19.025], [8.49, 0.107, 23.116], [1.2, 2.641, 20.395], [-0.541, 8.867, 20.558], [6.931, 1.914, 17.971], [3.24, 0.107, 23.116], [4.608, 0.111, 24.59], [-0.594, 5.361, 22.634], [7.377, 1.858, 22.827], [4.608, 7.11, 24.592], [7.667, 0.179, 18.79], [-0.595, 8.86, 22.633], [5.256, 2.622, 16.154], [0.882, 9.99, 16.994], [5.905, 5.355, 24.218], [4.655, 8.86, 22.634], [3.475, 0.538, 20.649], [6.046, 6.717, 20.331], [7.051, 3.605, 24.641], [-0.548, 1.83, 20.501], [4.478, 6.786, 16.59], [6.329, 0.622, 20.186], [0.99, 8.265, 16.181], [8.029, 1.152, 11.529], [2.82, 8.502, 15.654], [1.59, 4.2, 15.533], [4.833, 5.382, 20.62], [8.931, 8.753, 11.462], [9.333, 1.887, 15.487], [3.496, 1.975, 16.705], [1.511, 6.381, 15.265], [5.93, 3.615, 17.862], [3.504, 6.643, 15.032], [2.414, 4.058, 17.288], [10.007, 2.802, 11.479], [7.112, 1.711, 15.955], [2.699, 0.149, 11.764], [7.932, 7.362, 16.813], [0.941, 7.298, 17.725], [7.691, 3.733, 16.127], [9.463, 1.37, 18.613], [0.416, 3.816, 14.002], [7.427, 8.172, 13.686], [5.919, 3.816, 20.237], [9.181, 3.593, 14.634], [8.778, 5.574, 14.661], [5.75, 2.27, 12.184], [0.195, 1.367, 16.903], [8.872, 6.883, 13.126], [1.757, 2.268, 15.615], [2.419, 3.479, 19.22], [4.519, 7.449, 13.706], [5.771, 9.202, 15.547], [1.996, 2.013, 11.567], [8.757, 8.862, 18.98], [6.791, 5.436, 17.983]]}, "run_times": ["melt and quench of 2 cells with the learned potential PET-MAD, 64 runs (180 atoms): 2,666 to 7,675 s each on 4 vCPUs (AMD EPYC, Intel Xeon).", "r²SCAN relaxation, 128 runs (180 atoms): 144 to 955 s each on 16 vCPUs (AMD EPYC, Intel Xeon).", "HSE06 single point, 4 runs (180 atoms): 532 to 933 s each on 16 vCPUs (AMD EPYC)."]}